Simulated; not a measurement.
{"formula": "Y2Bi4S9", "space_group": "P-3c1", "property": "phonon spectrum", "method": {"name": "harmonic phonons by finite displacements in r²SCAN+rVV10", "program": "The DFT code for the forces and phonopy 4.13 for the interpolation, with our own scripts for the force constants and sums", "known_error": "In our tests of r²SCAN on insulators without moments, the highest optical frequency at Γ, without any longitudinal shift, was typically 1.3% from the measured one (91 crystals) and the entropy at 298 K 1.2% (62), with nine in ten within about 6 and 4%, but one soft polar mode was 30% too low."}, "notes": ["The force constants are from frozen waves at 4 distinct wavevectors, on a superlattice that is at least 14 Å across.", "The LO–TO splitting is from Born charges and ε∞ found by perturbation theory with r²SCAN.", "The sums over the modes are given whether or not the crystal survives to each temperature, and leave out anharmonicity and thermal expansion.", "An instability between the calculated wavevectors could be missed, as could a weak one to a uniform strain.", "The Debye temperature is that of a Debye spectrum with the same mean frequency, and can lie far from the usual one, which rests on the sound waves.", "The dispersion's lines are in the reciprocal axes of the conventional cell, and run from Γ up to the wave that doubles the primitive cell. A point with * is interpolated, which is least sure for the lowest branches, and can make a real mode imaginary. At ζ = 0 the longitudinal modes have their shift for that direction.", "The vibrations are calculated without spin–orbit coupling, which can shift them with such heavy atoms.", "The remaining notes are on the crystal's structure and ground state.", "Without spin–orbit coupling, the gap in r²SCAN+rVV10 of a compound of Pb, Bi or Po can be far wider than the real one, as it is in PbTe and Bi₂Te₃.", "With spin–orbit coupling a gap in r²SCAN+rVV10 is usually too narrow, so it needn't be nearer the real one than the gap without."], "caution": "The crystal's structure or ground state is in some doubt; see the notes after the results.", "values": {"has_imaginary_modes": false, "highest_frequency_cm-1": 320, "optical_frequencies_at_gamma_cm-1": [32, 32, 36, 36, 44, 44, 49, 50, 51, 55, 55, 63, 71, 74, 76, 77, 77, 78, 78, 88, 94, 94, 106, 106, 108, 115, 115, 117, 118, 118, 123, 124, 127, 127, 135, 135, 140, 140, 144, 144, 152, 152, 153, 154, 157, 159, 163, 166, 166, 166, 166, 180, 180, 185, 185, 203, 203, 204, 209, 212, 212, 230, 230, 233, 237, 237, 249, 249, 249, 254, 254, 255, 255, 263, 263, 270, 270, 271, 272, 272, 283, 289, 308, 308, 310, 317, 320], "frequencies_at_zone_boundary_cm-1": {"A": [19, 19, 19, 19, 33, 33, 41, 41, 41, 41, 49, 49, 64, 64, 64, 64, 67, 67, 75, 75, 88, 88, 88, 88, 103, 103, 111, 111, 111, 111, 120, 120, 120, 120, 122, 122, 140, 140, 140, 140, 146, 146, 146, 146, 150, 150, 160, 160, 161, 161, 166, 166, 166, 166, 182, 182, 182, 182, 207, 207, 207, 207, 220, 220, 234, 234, 234, 234, 250, 250, 250, 250, 260, 260, 261, 261, 261, 261, 271, 271, 271, 271, 287, 287, 305, 305, 314, 314, 319, 319], "L": [33, 33, 38, 38, 40, 40, 43, 43, 47, 47, 51, 51, 52, 52, 60, 60, 70, 70, 72, 72, 79, 79, 92, 92, 97, 97, 110, 110, 114, 114, 117, 117, 119, 119, 126, 126, 130, 130, 133, 133, 141, 141, 145, 145, 152, 152, 154, 154, 161, 161, 167, 167, 178, 178, 180, 180, 187, 187, 198, 198, 202, 202, 211, 211, 221, 221, 232, 232, 240, 240, 246, 246, 253, 253, 257, 257, 260, 260, 278, 278, 285, 285, 292, 292, 295, 295, 305, 305, 307, 307], "M": [33, 34, 34, 38, 39, 40, 41, 45, 46, 50, 51, 52, 53, 55, 56, 58, 64, 69, 70, 74, 84, 87, 88, 93, 95, 98, 106, 111, 112, 113, 115, 117, 121, 121, 122, 124, 126, 133, 136, 139, 141, 142, 146, 146, 147, 151, 155, 157, 160, 162, 165, 167, 172, 176, 184, 184, 185, 186, 197, 201, 203, 204, 205, 216, 217, 223, 228, 238, 239, 241, 245, 246, 254, 256, 256, 256, 259, 261, 276, 280, 286, 286, 288, 293, 294, 297, 303, 306, 307, 309]}, "dispersion_cm-1": {"(ζ, 0, 0)": {"ζ = 0": [0, 0, 0, 32, 32, 36, 36, 44, 46, 49, 49, 51, 55, 55, 63, 71, 74, 76, 77, 77, 78, 80, 88, 94, 94, 106, 108, 110, 115, 115, 117, 118, 118, 123, 124, 127, 127, 135, 138, 140, 141, 144, 144, 152, 152, 153, 154, 157, 159, 163, 165, 166, 166, 170, 180, 185, 185, 203, 203, 204, 209, 212, 212, 228, 230, 233, 237, 237, 249, 249, 249, 252, 255, 255, 255, 257, 263, 263, 270, 271, 271, 272, 283, 289, 308, 308, 310, 316, 317, 320], "ζ = 1/4*": [23, 24, 32, 38, 40, 40, 40, 44, 48, 49, 54, 55, 57, 63, 63, 64, 67, 70, 71, 73, 77, 83, 84, 86, 95, 97, 104, 109, 113, 115, 118, 121, 122, 127, 127, 130, 134, 134, 137, 139, 140, 144, 145, 147, 149, 152, 154, 156, 159, 160, 166, 167, 171, 172, 178, 184, 188, 194, 197, 199, 203, 209, 214, 214, 219, 222, 231, 232, 241, 241, 245, 248, 251, 255, 259, 260, 266, 271, 272, 272, 277, 283, 286, 295, 303, 304, 308, 312, 312, 312], "ζ = 1/2": [33, 34, 34, 38, 39, 40, 41, 45, 46, 50, 51, 52, 53, 55, 56, 58, 64, 69, 70, 74, 84, 87, 88, 93, 95, 98, 106, 111, 112, 113, 115, 117, 121, 121, 122, 124, 126, 133, 136, 139, 141, 142, 146, 146, 147, 151, 155, 157, 160, 162, 165, 167, 172, 176, 184, 184, 185, 186, 197, 201, 203, 204, 205, 216, 217, 223, 228, 238, 239, 241, 245, 246, 254, 256, 256, 256, 259, 261, 276, 280, 286, 286, 288, 293, 294, 297, 303, 306, 307, 309]}, "(ζ, ζ, 0)": {"ζ = 0": [0, 0, 0, 32, 32, 36, 36, 44, 46, 49, 49, 51, 55, 55, 63, 71, 74, 76, 77, 77, 78, 80, 88, 94, 94, 106, 108, 110, 115, 115, 117, 118, 118, 123, 124, 127, 127, 135, 138, 140, 141, 144, 144, 152, 152, 153, 154, 157, 159, 163, 165, 166, 166, 170, 180, 185, 185, 203, 203, 204, 209, 212, 212, 228, 230, 233, 237, 237, 249, 249, 249, 252, 255, 255, 255, 257, 263, 263, 270, 271, 271, 272, 283, 289, 308, 308, 310, 316, 317, 320], "ζ = 1/3*": [30, 36, 36, 39, 40, 40, 41, 47, 47, 47, 53, 53, 54, 54, 60, 60, 60, 69, 72, 76, 76, 83, 83, 87, 101, 107, 112, 112, 113, 113, 118, 118, 122, 125, 125, 130, 130, 132, 135, 135, 145, 145, 145, 148, 151, 152, 152, 158, 165, 167, 167, 172, 172, 179, 182, 184, 184, 190, 190, 196, 204, 205, 205, 212, 212, 218, 228, 228, 236, 239, 239, 248, 248, 249, 250, 251, 251, 268, 281, 282, 282, 288, 288, 298, 301, 301, 301, 301, 304, 310], "ζ = 1/2": [33, 34, 34, 38, 39, 40, 41, 45, 46, 50, 51, 52, 53, 55, 56, 58, 64, 69, 70, 74, 84, 87, 88, 93, 95, 98, 106, 111, 112, 113, 115, 117, 121, 121, 122, 124, 126, 133, 136, 139, 141, 142, 146, 146, 147, 151, 155, 157, 160, 162, 165, 167, 172, 176, 184, 184, 185, 186, 197, 201, 203, 204, 205, 216, 217, 223, 228, 238, 239, 241, 245, 246, 254, 256, 256, 256, 259, 261, 276, 280, 286, 286, 288, 293, 294, 297, 303, 306, 307, 309]}, "(0, 0, ζ)": {"ζ = 0": [0, 0, 0, 32, 32, 36, 36, 44, 44, 49, 49, 51, 55, 55, 66, 71, 74, 76, 77, 77, 78, 78, 88, 94, 94, 106, 106, 114, 115, 115, 117, 118, 118, 124, 127, 127, 135, 135, 140, 140, 144, 144, 150, 152, 152, 153, 154, 157, 163, 165, 165, 165, 166, 166, 180, 180, 185, 185, 203, 203, 209, 212, 212, 230, 230, 233, 237, 237, 249, 249, 249, 255, 255, 255, 255, 263, 263, 268, 270, 270, 272, 272, 283, 289, 304, 308, 310, 317, 318, 320], "ζ = 1/4*": [10, 10, 17, 28, 28, 38, 38, 43, 43, 46, 49, 50, 58, 58, 66, 70, 71, 71, 73, 76, 83, 83, 92, 92, 94, 108, 108, 110, 114, 114, 118, 118, 118, 124, 124, 124, 138, 138, 141, 141, 144, 144, 150, 150, 150, 151, 156, 158, 162, 163, 166, 166, 166, 166, 180, 180, 184, 184, 204, 204, 211, 211, 212, 228, 231, 231, 236, 236, 249, 249, 252, 252, 253, 258, 258, 263, 263, 266, 270, 270, 271, 271, 284, 288, 305, 307, 311, 316, 319, 320], "ζ = 1/2": [19, 19, 19, 19, 33, 33, 41, 41, 41, 41, 49, 49, 64, 64, 64, 64, 67, 67, 75, 75, 88, 88, 88, 88, 103, 103, 111, 111, 111, 111, 120, 120, 120, 120, 122, 122, 140, 140, 140, 140, 146, 146, 146, 146, 150, 150, 160, 160, 161, 161, 166, 166, 166, 166, 182, 182, 182, 182, 207, 207, 207, 207, 220, 220, 234, 234, 234, 234, 250, 250, 250, 250, 260, 260, 261, 261, 261, 261, 271, 271, 271, 271, 287, 287, 305, 305, 314, 314, 319, 319]}}, "density_of_states": {"bin_width_cm-1": 20, "percent_of_modes": [0, 5, 10, 8, 5, 6, 9, 10, 7, 6, 6, 5, 7, 5, 5, 5]}, "mean_frequency_cm-1": 160, "mean_frequency_by_element_cm-1": {"Y": 138, "Bi": 76, "S": 202}, "debye_temperature_of_the_mean_frequency_K": 306, "widest_gap_cm-1": 0, "zero_point_energy_meV_per_atom": 29.7, "vibrational_free_energy_meV_per_atom": {"50 K": 29, "100 K": 24, "200 K": 1, "298 K": -31, "600 K": -175, "1000 K": -426}, "vibrational_entropy_J_per_K_mol_atoms": {"50 K": 5.6, "100 K": 14.1, "200 K": 27.6, "298 K": 36.7, "600 K": 53.5, "1000 K": 66.2}, "isochoric_heat_capacity_J_per_K_mol_atoms": {"50 K": 8.6, "100 K": 16.2, "200 K": 21.9, "298 K": 23.5, "600 K": 24.6, "1000 K": 24.8}, "isochoric_specific_heat_at_298_K_J_per_g_K": 0.27, "mean_on_site_force_constant_N_per_m": {"Y": 121, "Bi": 96, "S": 86}, "rms_displacement_along_one_axis_at_298_K_Å": {"Y": 0.103, "Bi": 0.114, "S": 0.115}, "rms_displacement_along_one_axis_at_0_K_Å": {"Y": 0.042, "Bi": 0.037, "S": 0.057}, "rms_displacement_by_axis_at_298_K_Å": {"Y": {"c": 0.103, "perpendicular to c": 0.103}, "Bi": {"c": 0.112, "perpendicular to c": 0.115}, "S": {"c": 0.119, "perpendicular to c": 0.113}}}, "structure": {"cell": {"a": 7.016, "c": 18.613}, "sites": [["Y", "4c", 0, 0, 0.1494], ["Bi", "4d", "1/3", "2/3", 0.0175], ["Bi", "4d", "1/3", "2/3", 0.3143], ["S", "6f", 0.2919, 0, 0.25], ["S", "12g", 0.035, 0.3605, 0.9161]], "relaxed_in": "r²SCAN+rVV10", "starting_structure": "a calculated one from the Alexandria database"}, "ground_state": {"method": "r²SCAN+rVV10", "program": "dft", "energy_above_hull_meV_per_atom": 52, "magnetic_order": "none"}, "notes_on_the_results": {"notes": ["The optical frequencies at Γ are without the shift of the longitudinal modes, which takes none above the highest.", "The zone's boundary is listed only where a wave doubles the cell. The softest mode there has 67% of its kinetic energy on Bi, 20% on S and 13% on Y, and moves the atoms mostly perpendicular to c.", "The spectrum has no gap wider than 6 cm⁻¹.", "The remaining notes are on the crystal's structure and ground state.", "The ground state's band edges weren't searched for again with spin–orbit coupling, so its gap with that may be too wide."]}, "run_times": {"this_property": ["r²SCAN+rVV10 single point, 72 runs: from 8 s (30 atoms, 72 k-points) to 7.8 min (60 atoms, 36 k-points) on 16 vCPUs, summing to 2.5 h.", "r²SCAN DFPT permittivity and Born charges with their ground state (30 atoms, 36 k-points, further k-points of its own for the field's response): 49 s on 16 vCPUs (AMD EPYC).", "phonopy, phonon spectrum and thermal properties from given force constants (30 atoms): 5 s on 4 vCPUs (AMD EPYC).", "phonopy, phonon density of states from given force constants (30 atoms): 3 s on 4 vCPUs (AMD EPYC).", "phonopy, phonon dispersion from given force constants (30 atoms): 2 s on 4 vCPUs (AMD EPYC).", "Together these used 40 vCPU-hours."]}}